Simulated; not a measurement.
{"material": "amorphous SiO₂/largely crystalline HfO₂ with an oxide layer of 75% Dy and 25% B", "family": "dipole layers between amorphous silica and largely crystalline hafnia", "design": {"dopant": "Dy", "codopant": "B", "share": 25}, "added_cations_1e14_per_cm2": {"B": 1.81, "Dy": 5.44}, "method": "Learned potentials made this structure. NEP89 quenched the two films, and PET-MAD relaxed them, and then, with every mass set to 25 u, melted the middle of the stack at 5000 K, held it at 3200 K for 4.5 ps, cooled it to 1400 K in 9 ps and then to 100 K, and relaxed it. r²SCAN in our DFT code at 500 eV (PAW, Γ point, dipole correction) then relaxed it for up to 12 steps, towards 0.12 eV/Å. Atoms tagged 0 stayed where the potentials put them, and those tagged 2 moved as one body. The undoped stacks' and crystalline oxides' values were calculated beforehand in our DFT code, with the same PAW files. A threshold shift is the vacuum step of a blank, which is the same stack with a layer of HfO₂, less this stack's. The learned potential is poor for open 4f shells, so it melted Y in place of Dy, and only the DFT relaxation tells the two apart. There Dy is trivalent, with its 4f electrons held in the core, so their levels are left out of the gap.", "check_against_measurements": "This method missed its check: for six elements, differences between mean shifts were 0.32 V off, where 0.25 was allowed and predicting no change gives 0.44. That supports a large change's direction, and not its size. The other quantities are unchecked. No measured shift was compared for B. Measured with Dy alone, in other stacks: about −0.25 V from a 1 nm cap, of which an unknown share reached the interface (Van Elshocht et al., Journal of Vacuum Science and Technology B 27, 209, 2009).", "limits": "There is no silicon channel, gate metal or fixed charge, and the layer was put at the interface by hand. The potentials have no explicit long-range electrostatics. PET-MAD's energies favour large dipoles more than r²SCAN's do, so it probably exaggerates differences between layers. The slab's free faces can set its gap. The melt's height is fixed by an assumed volume for each oxide, which the added thickness mostly repeats.", "note": "This is one small glass. Its step scatters from glass to glass by 0.6 to 1.2 V, depending on the layer, so only the mean of many is a prediction. A state's shares are as our DFT code divides it among the atoms, and another division would give other shares.", "caution": "Some of these results are doubtful; see the notes after them.", "zero_of_the_shifts": "The blank only adds HfO₂ to HfO₂, which should shift nothing, yet its vacuum step lies 0.26 ± 0.05 V from that of the stack with no layer, for an unknown cause. So the zero of these shifts is unsure by about that much, and those from the blank were mostly more negative than the measured ones. This layer's mean shift is negative from the blank and positive from the stack with no layer, so the calculation doesn't show which way it moves a threshold.", "threshold_shift_of_all_cells_V": {"mean": -0.259, "standard_error": 0.069, "cells": 128, "mean_from_the_stack_with_no_layer": 0.006}, "r2SCAN": {"vacuum_step_hafnia_less_silica_eV": -0.975, "slab_gap_eV": 4.426, "highest_filled_state_shares": {"O": 0.96, "Si": 0.0, "Hf": 0.04, "B": 0.0, "Dy": 0.0}, "lowest_empty_state_shares": {"O": 0.41, "Si": 0.0, "Hf": 0.59, "B": 0.0, "Dy": 0.01}, "threshold_shift_V": -0.633, "largest_force_left_eV_per_angstrom": 0.119, "dopants": {"B": {"effective_coordination_number": 2.87, "oxygen_bond_angstrom": 1.385, "share_of_its_oxygens_on_Si": 0.0, "share_of_its_oxygens_on_Hf": 0.5}, "Dy": {"effective_coordination_number": 4.97, "oxygen_bond_angstrom": 2.267, "share_of_its_oxygens_on_Si": 0.28, "share_of_its_oxygens_on_Hf": 0.64}}, "Si_O_Si_bridges": 45, "oxygens_on_one_Si": 6, "O_O_bonds": 0}, "structure_from_the_learned_potentials": {"cell_angstrom": [10.5, 10.5, 29.0], "elements": "O O O Si O Si O Si O O O Si Si O Si O Si O O Si O O O Si Si O O O Si Si O Si O Si O Si O Si O Si O O Si O Si O O O O Si O O O O O O O O O O Si O Si O Si O O O O O Si O Hf Hf O Hf O O O O O O Hf O Hf Hf O Hf O Hf O O O O O Hf Hf Hf O O Hf O Hf O O O O Hf Hf O O O Hf O O O Hf O O Hf O O O Hf O O O O O O Hf O Hf O O O Hf O O Hf O O Hf O O O O B Dy Dy O O B O Dy O O Dy Dy Dy O O O O", "tags": "11101001101000111110100100000011100101010110010010110101001111001000111022211212212212111122111211121212112121212212112221222121211121221212122111111111111111111111", "positions_angstrom": [[2.433, 5.74, 9.882], [3.574, 1.542, 11.644], [4.681, 0.12, 9.823], [3.048, 6.274, 8.487], [5.631, 5.771, 9.771], [3.704, 4.766, 6.022], [3.866, 1.414, 7.532], [3.481, 0.097, 10.902], [9.399, 4.526, 15.644], [5.513, 8.206, 5.407], [6.462, 4.752, 12.027], [8.765, 9.824, 6.34], [5.03, 0.634, 8.349], [2.208, 0.648, 5.583], [2.408, 8.267, 12.557], [6.743, 9.939, 12.23], [5.666, 7.224, 9.06], [8.712, 8.299, 11.486], [8.493, 1.549, 9.919], [8.962, 6.721, 6.531], [3.447, 9.4, 11.984], [8.94, 5.704, 7.811], [10.147, 10.12, 5.495], [2.28, 5.469, 11.463], [7.987, 1.631, 8.326], [7.657, 6.452, 5.56], [0.04, 3.918, 8.968], [5.44, 9.821, 7.458], [5.764, 9.775, 5.851], [8.961, 4.293, 8.607], [0.527, 3.184, 17.447], [7.075, 8.507, 11.583], [0.553, 1.452, 8.853], [3.611, 1.467, 5.932], [2.461, 5.691, 5.419], [6.876, 5.836, 13.145], [8.666, 0.412, 7.53], [9.274, 1.647, 11.345], [1.766, 6.825, 7.666], [0.893, 10.388, 9.055], [6.324, 6.992, 7.604], [7.84, 4.325, 9.832], [3.701, 3.023, 10.976], [6.371, 1.542, 8.399], [6.106, 6.777, 5.999], [9.695, 0.189, 11.963], [8.414, 3.063, 7.677], [5.112, 5.533, 5.596], [2.159, 10.384, 10.03], [1.471, 6.856, 6.057], [6.415, 8.247, 10.074], [10.288, 9.464, 9.774], [4.819, 0.511, 5.255], [0.836, 5.18, 12.065], [8.879, 8.308, 6.936], [5.185, 3.289, 10.333], [3.632, 4.993, 7.642], [3.628, 3.132, 5.609], [2.98, 6.775, 12.147], [0.165, 2.529, 11.196], [10.038, 9.203, 11.354], [6.541, 7.308, 12.55], [1.202, 9.896, 6.002], [1.726, 8.403, 5.522], [6.316, 4.493, 10.457], [1.096, 9.805, 7.606], [4.09, 7.516, 8.685], [7.354, 10.024, 5.523], [8.519, 2.42, 12.553], [2.462, 3.02, 9.874], [0.874, 2.769, 9.726], [10.402, 6.494, 5.789], [4.12, 9.437, 23.311], [9.376, 9.432, 23.323], [5.266, 0.684, 23.745], [4.515, 1.145, 17.111], [4.372, 9.724, 17.272], [0.34, 2.432, 21.926], [2.044, 5.655, 17.917], [5.592, 5.936, 21.926], [5.262, 4.187, 23.74], [8.145, 7.582, 15.572], [4.116, 5.934, 23.31], [8.122, 2.432, 21.74], [7.766, 9.416, 19.558], [1.458, 0.684, 22.208], [6.735, 4.281, 20.132], [7.748, 5.796, 15.969], [5.27, 1.985, 18.852], [5.394, 7.882, 17.603], [0.343, 9.434, 21.928], [8.118, 5.936, 21.739], [1.557, 7.639, 20.104], [9.228, 4.036, 19.66], [1.685, 3.926, 20.078], [1.452, 7.683, 22.204], [7.35, 2.542, 19.343], [3.602, 2.85, 19.732], [7.05, 9.179, 17.755], [2.826, 0.689, 23.683], [0.978, 9.453, 19.502], [0.02, 7.678, 23.738], [2.959, 6.134, 19.566], [5.262, 7.684, 23.741], [9.212, 6.105, 17.764], [6.964, 0.644, 20.14], [8.081, 0.684, 23.701], [0.488, 5.594, 16.764], [4.117, 2.434, 23.313], [7.407, 3.449, 17.554], [2.865, 5.93, 21.721], [1.24, 0.9, 20.06], [1.454, 4.182, 22.206], [2.871, 9.445, 21.723], [4.23, 4.59, 19.644], [5.598, 9.437, 21.931], [0.165, 2.722, 19.422], [6.63, 6.19, 17.678], [2.823, 4.185, 23.679], [9.374, 2.43, 23.322], [0.337, 5.931, 21.922], [7.154, 7.566, 20.05], [8.077, 7.685, 23.696], [6.708, 4.185, 22.222], [0.019, 4.181, 23.74], [9.091, 1.563, 18.635], [2.87, 2.432, 21.722], [8.79, 0.863, 15.084], [2.823, 7.686, 23.673], [2.958, 2.365, 17.866], [7.905, 5.723, 19.347], [4.296, 7.475, 19.13], [9.372, 5.93, 23.322], [8.386, 5.536, 13.599], [8.076, 4.183, 23.696], [8.126, 9.442, 21.74], [2.059, 2.737, 16.011], [0.024, 0.681, 23.743], [0.671, 7.405, 16.119], [6.712, 0.685, 22.225], [1.65, 4.642, 15.209], [5.596, 2.434, 21.932], [6.707, 7.685, 22.223], [4.155, 7.249, 16.173], [2.942, 0.935, 15.746], [1.289, 9.602, 17.666], [4.009, 3.412, 15.287], [10.2, 0.767, 14.943], [9.034, 2.541, 16.603], [2.481, 9.168, 15.963], [6.03, 5.643, 14.557], [9.61, 9.057, 19.012], [5.027, 2.612, 14.736], [0.306, 10.1, 15.17], [9.58, 8.764, 16.616], [0.349, 2.042, 14.883], [2.609, 8.079, 14.12], [10.043, 4.139, 13.423], [7.019, 1.073, 13.577], [3.674, 5.834, 14.695], [0.879, 8.569, 12.045], [5.447, 2.576, 13.478], [3.308, 4.262, 11.965], [5.734, 1.681, 15.593]]}, "structure_after_r2SCAN": {"cell_angstrom": [10.5, 10.5, 29.0], "elements": "O O O Si O Si O Si O O O Si Si O Si O Si O O Si O O O Si Si O O O Si Si O Si O Si O Si O Si O Si O O Si O Si O O O O Si O O O O O O O O O O Si O Si O Si O O O O O Si O Hf Hf O Hf O O O O O O Hf O Hf Hf O Hf O Hf O O O O O Hf Hf Hf O O Hf O Hf O O O O Hf Hf O O O Hf O O O Hf O O Hf O O O Hf O O O O O O Hf O Hf O O O Hf O O Hf O O Hf O O O O B Dy Dy O O B O Dy O O Dy Dy Dy O O O O", "tags": "11101001101000111110100100000011100101010110010010110101001111001000111022211212212212111122111211121212112121212212112221222121211121221212122111111111111111111111", "positions_angstrom": [[2.442, 5.74, 9.868], [3.543, 1.562, 11.633], [4.661, 0.133, 9.817], [3.048, 6.274, 8.487], [5.631, 5.794, 9.751], [3.704, 4.766, 6.022], [3.866, 1.414, 7.532], [3.457, 0.124, 10.887], [9.391, 4.762, 15.494], [5.513, 8.206, 5.407], [6.405, 4.808, 11.994], [8.765, 9.824, 6.34], [5.03, 0.634, 8.349], [2.208, 0.648, 5.583], [2.368, 8.292, 12.507], [6.711, 10.026, 12.15], [5.663, 7.245, 9.048], [8.67, 8.345, 11.463], [8.503, 1.561, 9.909], [8.962, 6.721, 6.531], [3.42, 9.415, 11.952], [8.94, 5.704, 7.811], [10.147, 10.12, 5.495], [2.271, 5.485, 11.439], [7.987, 1.631, 8.326], [7.657, 6.452, 5.56], [0.04, 3.918, 8.968], [5.44, 9.821, 7.458], [5.764, 9.775, 5.851], [8.961, 4.293, 8.607], [0.474, 3.458, 17.254], [7.037, 8.587, 11.522], [0.56, 1.474, 8.8], [3.611, 1.467, 5.932], [2.461, 5.691, 5.419], [6.816, 5.94, 13.057], [8.666, 0.412, 7.53], [9.284, 1.676, 11.329], [1.766, 6.825, 7.666], [0.877, 10.414, 9.04], [6.324, 6.992, 7.604], [7.832, 4.334, 9.826], [3.697, 3.04, 10.962], [6.371, 1.542, 8.399], [6.106, 6.777, 5.999], [9.674, 0.222, 11.966], [8.414, 3.063, 7.677], [5.112, 5.533, 5.596], [2.133, 10.41, 10.021], [1.471, 6.856, 6.057], [6.414, 8.311, 10.006], [10.252, 9.516, 9.759], [4.819, 0.511, 5.255], [0.798, 5.23, 11.96], [8.879, 8.308, 6.936], [5.173, 3.307, 10.304], [3.632, 4.993, 7.642], [3.628, 3.132, 5.609], [2.956, 6.795, 12.131], [0.191, 2.516, 11.169], [10.0, 9.239, 11.335], [6.444, 7.394, 12.454], [1.202, 9.896, 6.002], [1.726, 8.403, 5.522], [6.3, 4.51, 10.432], [1.096, 9.805, 7.606], [4.09, 7.516, 8.685], [7.354, 10.024, 5.523], [8.515, 2.486, 12.505], [2.474, 3.021, 9.839], [0.891, 2.771, 9.698], [10.402, 6.494, 5.789], [4.043, 9.843, 23.062], [9.3, 9.838, 23.074], [5.19, 1.09, 23.496], [4.451, 1.435, 16.933], [4.309, 10.029, 17.159], [0.263, 2.838, 21.677], [2.076, 5.965, 17.626], [5.515, 6.342, 21.676], [5.186, 4.593, 23.491], [8.103, 7.783, 15.391], [4.039, 6.34, 23.061], [8.046, 2.838, 21.491], [7.719, 9.848, 19.303], [1.381, 1.09, 21.959], [6.676, 4.692, 19.878], [7.712, 6.005, 15.862], [5.21, 2.393, 18.608], [5.386, 8.219, 17.478], [0.266, 9.84, 21.678], [8.041, 6.342, 21.49], [1.469, 8.003, 19.853], [9.154, 4.399, 19.437], [1.603, 4.328, 19.826], [1.375, 8.089, 21.955], [7.263, 2.946, 19.087], [3.536, 3.225, 19.493], [7.027, 9.555, 17.501], [2.749, 1.095, 23.434], [0.914, 9.826, 19.272], [-0.057, 8.084, 23.489], [2.876, 6.49, 19.329], [5.185, 8.091, 23.492], [9.202, 6.42, 17.59], [6.879, 1.051, 19.896], [8.004, 1.09, 23.452], [0.453, 5.874, 16.56], [4.04, 2.84, 23.063], [7.369, 3.784, 17.262], [2.788, 6.337, 21.472], [1.168, 1.279, 19.828], [1.377, 4.588, 21.956], [2.794, 9.851, 21.474], [4.159, 4.958, 19.426], [5.521, 9.843, 21.682], [0.084, 3.085, 19.234], [6.609, 6.519, 17.54], [2.746, 4.591, 23.43], [9.297, 2.836, 23.073], [0.26, 6.337, 21.673], [7.074, 8.007, 19.801], [8.0, 8.091, 23.447], [6.631, 4.591, 21.973], [-0.058, 4.587, 23.491], [9.011, 1.906, 18.46], [2.793, 2.838, 21.473], [8.785, 0.972, 15.014], [2.746, 8.092, 23.424], [2.885, 2.661, 17.659], [7.883, 6.135, 19.183], [4.234, 7.822, 18.971], [9.295, 6.336, 23.072], [8.342, 5.678, 13.451], [7.999, 4.589, 23.447], [8.049, 9.848, 21.491], [2.018, 2.975, 15.818], [-0.053, 1.087, 23.494], [0.628, 7.692, 15.953], [6.635, 1.091, 21.976], [1.632, 4.873, 15.038], [5.52, 2.84, 21.683], [6.63, 8.091, 21.974], [4.198, 7.572, 16.044], [2.904, 1.174, 15.555], [1.244, 9.945, 17.449], [4.014, 3.571, 15.133], [10.191, 0.943, 14.778], [9.014, 2.765, 16.416], [2.467, 9.431, 15.803], [5.993, 5.782, 14.482], [9.555, 9.443, 18.758], [5.025, 2.775, 14.577], [0.343, 10.291, 14.923], [9.515, 9.045, 16.386], [0.277, 2.248, 14.718], [2.569, 8.127, 14.07], [9.978, 4.262, 13.315], [6.996, 1.16, 13.503], [3.647, 6.09, 14.643], [0.841, 8.578, 11.998], [5.436, 2.672, 13.318], [3.277, 4.274, 11.937], [5.751, 1.862, 15.454]]}, "notes_on_the_results": {"known_limit": "Where our DFT code holds a lanthanide's 4f shell in the core, it uses pslibrary's PAW files with an added f projector. That projector was set by agreement with VASP, so a repeat in VASP isn't wholly independent. "}, "run_times": ["melt and quench of 2 cells with the learned potential PET-MAD, 64 runs (164 atoms): 3,274 to 5,510 s each on 4 vCPUs (AMD EPYC).", "r²SCAN relaxation in our DFT code, 128 runs (164 atoms): 138 to 979 s each on 16 vCPUs (AMD EPYC, Intel Xeon).", "HSE06 single point in our DFT code, 4 runs (164 atoms): 504 to 807 s each on 16 vCPUs (AMD EPYC)."]}